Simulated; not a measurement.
{"formula": "Ta3SiC2", "space_group": "P6_3/mmc", "property": "plasma frequency and Fermi velocity", "method": {"name": "r²SCAN", "program": "The DFT code and BoltzTraP2 26.3.1", "known_error": "In our tests on 28 metals, its plasma frequencies missed the measured ones by 13% in the median and were mostly too high, most of all in the magnets Fe and FeSn, at 1.7 and 2.6 times the measured."}, "notes": ["BoltzTraP2 interpolated the bands from 805 irreducible k-points. The sums over the Fermi surface are at 300 K, without spin–orbit coupling. The plasma frequency is Drude's, unscreened. All electrons are taken to have one mean free path λ, which isn't calculated. Correlations that make electrons heavier are left out."], "values": {"plasma_frequency_eV": 5.11, "rms_fermi_velocity_1e5_m_per_s": 5.18, "resistivity_times_mean_free_path_1e-16_ohm_m2": 10.8, "lowest_plasma_frequency_eV": 4.71, "highest_plasma_frequency_eV": 5.83, "resistivity_times_mean_free_path_along_best_axis_1e-16_ohm_m2": 9.36, "resistivity_times_mean_free_path_along_worst_axis_1e-16_ohm_m2": 11.7}, "structure": {"cell": {"a": 3.155, "c": 17.813}, "sites": [["Ta", "2a", 0, 0, 0], ["Ta", "4f", "1/3", "2/3", 0.1415], ["Si", "2b", 0, 0, 0.25], ["C", "4f", "1/3", "2/3", 0.5728]], "relaxed_in": "r²SCAN", "starting_structure": "a calculated one from the Open Quantum Materials Database"}, "ground_state": {"method": "r²SCAN", "program": "dft", "energy_above_hull_meV_per_atom": 77, "magnetic_order": "none"}, "notes_on_the_results": {"notes": ["The plasma frequency is 4.71 eV in the ab plane and 5.83 along c, with a root mean square of 5.11. On their own k-mesh, these sums have 0.48 states per eV and atom at the Fermi level.", "The resistivity times λ is 11.7 × 10⁻¹⁶ Ω m² in the ab plane and 9.36 along c, with a harmonic mean of 10.8."]}, "run_times": {"this_property": ["r²SCAN single point with band energies (12 atoms, 441 k-points, bands at 54 k-points): 16 s on 4 vCPUs (AMD EPYC).", "r²SCAN single point with band energies, 6 runs (12 atoms, 441 k-points): from 9 s (bands at 144 k-points) to 23 s (bands at 805 k-points) on 16 vCPUs (AMD EPYC), summing to 90 s.", "BoltzTraP2, band interpolation and Boltzmann transport, 4 runs (12 atoms, 7 bands): from 7 s (54 irreducible k-points) to 11 s (805 irreducible k-points) on 4 vCPUs (AMD EPYC), summing to 34 s.", "Together these used 27 vCPU-minutes."]}}